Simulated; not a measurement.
{"formula": "ZrIrSb", "space_group": "F-43m", "property": "refractive index and optical absorption", "method": {"name": "r²SCAN by independent particles, moved to HSE06's gap, without excitons, local fields, phonons or spin–orbit coupling", "program": "dft", "known_error": "In our tests on 54 crystals with direct gaps over 1.2 eV, it missed the refractive index measured below the gap by 3% on average, while Abbe numbers were about a quarter too high, and absorption near the edge was often only half the measured."}, "notes": ["The onsets share the error of HSE06's gap. In our tests on nine compounds of Pd, Pt or Ir without moments, none an oxide, fluoride or chloride, HSE06 missed the measured gap by 0.3 eV on average, either way.", "The remaining notes are on the crystal's structure and ground state.", "The gap in r²SCAN is typically 20 to 30% too narrow, by our tests.", "With spin–orbit coupling a gap in r²SCAN is usually too narrow, so it needn't be nearer the real one than the gap without."], "caution": "Some of these results are doubtful; see the notes after them.", "values": {"refractive_index_at_long_wavelengths": 3.7, "electronic_permittivity": 13.7, "refractive_index_at_589_nm": 4.28, "abbe_number": null, "onset_of_direct_absorption_at_1_per_μm_eV": 2.47, "onset_above_band_gap_eV": 0.39, "onset_of_direct_absorption_at_10_per_μm_eV": 2.91, "direct_absorption_at_589_nm_per_μm": 0, "efficiency_of_an_ideal_solar_cell_0.5_μm_thick_by_direct_absorption_percent": 10.7}, "structure": {"cell": {"a": 6.33}, "sites": [["Zr", "4a", 0, 0, 0], ["Ir", "4c", 0.25, 0.25, 0.25], ["Sb", "4b", 0.5, 0.5, 0.5]], "relaxed_in": "r²SCAN", "starting_structure": "a calculated one, made by putting other elements into a structure from the Materials Project or the Crystallography Open Database and relaxing it with the learned potential PET-OMat"}, "ground_state": {"method": "r²SCAN", "program": "dft", "energy_above_hull_meV_per_atom": 0, "magnetic_order": "none"}, "notes_on_the_results": {"notes": ["Every transition is moved up by 0.40 eV, which makes the least direct gap 2.44 eV, as in HSE06. The band gap in HSE06 is 2.08 eV, and without phonons nothing is absorbed between the two.", "The transition across r²SCAN's least direct gap, at Γ, is allowed: its Kane energy 2|p|²/m is 5.74 eV, as a mean over polarisations. That is summed over the 3 transitions within about 0.03 eV of the lowest.", "Up to 9 eV, the mean ε₂, smoothed, has peaks of 37 at 3.6 eV and 23 at 5.1 eV.", "The index rises by 0.7506 from 656 to 486 nm, for an Abbe number of 4.4, which doesn't count, since the crystal absorbs at or near those wavelengths.", "Sunlight (AM1.5G) offers 12.9 mA/cm² above the band gap of 2.08 eV, of which a film 500 nm thick on a mirror, with no reflection at its front, absorbs 6.6 by direct transitions. With only the radiative loss of a perfect absorber with that gap, a film's efficiency would be 10.7%. With so indirect a gap a real film also absorbs with a phonon's help, as silicon does, and could be far more efficient.", "Spin–orbit coupling, which is left out, narrows the least direct gap by 0.17 eV, and may move the onsets by as much."]}, "run_times": {"this_property": ["HSE06 single point with band energies (3 atoms, 5×5×5 k-mesh, bands at 3 k-points): 11 s on 16 vCPUs (AMD EPYC).", "r²SCAN single point with independent-particle optics, 2 runs (3 atoms, 7×7×7 k-mesh): 6 s (1 k-point for the optics, 16 empty bands) and 13 s (23 empty bands) on 4 vCPUs (AMD EPYC).", "Together these used 4.2 vCPU-minutes."]}}